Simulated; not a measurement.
{"formula": "NiAlCrO4", "space_group": "P4_122", "property": "band gap and magnetic moments under pressure", "method": {"name": "r²SCAN+U (U = 2.4 eV on Ni and 1 eV on Cr), from cells of slightly less and more volume with the shape and atoms relaxed, at 0 K", "program": "dft", "known_error": "In our tests of r²SCAN on nine mostly stiff crystals without moments, the gap's dE/d ln V was on average 1.0 eV from the measured one and its dE/dP 7 meV per GPa, though a soft crystal's error per GPa can be many times that, and those tests say nothing of a magnet's slopes."}, "notes": ["The remaining notes are on the crystal's structure and ground state.", "In our tests on oxides, the gap in r²SCAN with a U missed measured ones by 0.5 eV on average, and was about as often too wide as too narrow.", "r²SCAN+U can choose the wrong magnetic order, or give one to a crystal that really has none."], "caution": "The crystal's structure or ground state is in some doubt; see the notes after the results.", "values": {"gap_slope_with_pressure_meV_per_GPa": 8.0, "gap_slope_with_log_volume_eV": -1.77, "least_direct_gap_slope_with_log_volume_eV": -1.65, "log_moment_slope_with_log_volume": 0.14, "hydrostatic_bulk_modulus_GPa": 222}, "structure": {"cell": {"a": 5.78, "c": 8.155}, "sites": [["Ni", "4a", 0, 0.2463, 0], ["Al", "4c", 0.2511, 0.2511, 0.375], ["Cr", "4b", 0.5, 0.2475, 0], ["O", "8d", 0.0047, 0.2588, 0.7469], ["O", "8d", 0.258, 0.4971, 0.9945]], "relaxed_in": "r²SCAN+U (U = 2.4 eV on Ni and 1 eV on Cr)", "starting_structure": "a calculated one from the Open Quantum Materials Database"}, "ground_state": {"method": "r²SCAN+U", "program": "dft", "energy_above_hull_meV_per_atom": 0, "band_gap_eV": 3.56, "magnetic_order": "antiferromagnetic"}, "notes_on_the_results": {"notes": ["With 2% less and more volume (steps of 0.02 in ln V), and the shape and atoms relaxed, in the same magnetic order, the pressure changes by +4.62 and −4.25 GPa, which is a bulk modulus of 222 GPa. Each 1% of volume changes a by 0.33% and c by 0.33%.", "The r²SCAN+U gap changes by +33 meV when squeezed and by −38 meV when stretched, so dE/d ln V is −1.77 eV and dE/dP is 8.0 meV per GPa.", "The least direct gap changes by +32 meV when squeezed and by −34 meV when stretched, so its dE/d ln V is −1.65 eV and its dE/dP is 7.4 meV per GPa.", "The integral of the spin density's size, which is 0.72 μB per atom, changes by −0.27% when squeezed and by +0.27% when stretched, so d ln m/d ln V is 0.14.", "The remaining notes are on the crystal's structure and ground state.", "In rougher runs, whose k-points may differ, another magnetic order lies only 1.7 meV per Ni or Cr atom above the one that is given, and has a gap in r²SCAN+U that is about 0.3 eV narrower."]}, "run_times": {"this_property": ["r²SCAN+U relaxation in a fixed cell, 5 runs (56 atoms, 96 k-points, spin-polarised): from 68 s (1 step) to 2.4 min (4 steps) on 16 vCPUs (AMD EPYC), summing to 8.4 min.", "r²SCAN+U single point with band energies, 3 runs (56 atoms, 96 k-points, bands at 30 k-points, spin-polarised): 73 to 87 s each on 16 vCPUs (AMD EPYC), summing to 3.9 min.", "Together these used 3.3 vCPU-hours."]}}